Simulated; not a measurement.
{"property": "how strain changes a hop's barrier", "host": "rutile GeO2", "formula": "GeO2", "defect": "an interstitial S", "symbol": "S_i", "method": "Plane-wave PAW DFT, in a supercell of 144 sites with one k-point away from Γ, Gaussian smearing of 0.01 eV and no symmetry, at 0 K and without vibrations, dispersion or spin–orbit coupling. The starts are the lowest form and the highest saddle of the lowest path for long-range travel that a search with elastic bands had found in r²SCAN, without strain and with an older build. r²SCAN relaxed the atoms to 0.005 eV/Å without strain, and to 0.01 at each strain of the series. The saddle, to twice those forces, came from a minimum-mode search that tested its curvature and order once but not its ends, and was mostly followed by relaxations across that mode and our own Newton steps along it. HSE06 and PBEsol each moved the atoms again, without strain. Each method has its own lattice and elastic constants, and its cutoff's middle is 570 eV in r²SCAN, 510 eV in HSE06 and 510 eV in PBEsol. Each relaxed cell was searched for lower electronic states. A strained one starts from the unstrained structure and magnetic order, so another form may come lower under strain. Dipoles come from the stress less the perfect supercell's, averaged over the defect's own symmetry.", "known_error": "This kind missed its check against measurements. The main methods missed five measured migration volumes, all small, by 93% of their mean size on average. Only one was in a host with a gap, germanium, where r²SCAN has the right sign but over twice the size. No saddle's anisotropy was checked. A migration volume can depend on the supercell's size, mostly in oxides and Ge. In r²SCAN a larger supercell changed 13 of 77 migration volumes by over 10% and 0.5 Å³, with a median of 19% among those. Ten of them were among the 32 in oxides, and two among the five in Ge.", "definitions": "Strain and stress are positive in tension. The conventional cell's a lies along x and its b in the plane of x and y, and tensors are listed as xx, yy, zz, yz, xz and xy. The elastic dipole is minus the formation energy's slope in the strain, with the atoms' chemical potentials fixed. The relaxation volume is that energy's slope in the pressure, where 1 Å³ is 6.24 meV/GPa. It's the crystal's change of volume at a fixed number of sites. An atom's listed neighbours are only its nearest, and may leave out bonds that are over about a tenth longer. The barrier is the saddle's energy over the lowest form's, which needn't lie beside it, and leaves out the defect's formation. The migration dipole is the saddle's less the mean over the lowest form's orientations, and a positive migration volume means that pressure raises the barrier. Under biaxial strain the crystal is a film on the named plane with a free face, and under uniaxial stress a bar along the named direction with free sides, both by linear elasticity. Planes or directions that are alike in r²SCAN are listed apart where another method tells them apart. They may be alike only by chance. Otherwise that method's state has less symmetry, or a slight distortion was averaged away in r²SCAN, and then which of them is singled out is arbitrary. Slopes are for the printed orientation under each equivalent plane or direction. The series takes at each sign the one that lowers the energy most, as if the defect could turn, and does so for the form and the saddle separately, so it gives the easiest copy of this hop, which needn't be enough for long-range travel. The barrier's slopes hold only while a strain splits the lowest form's orientations by less than kT.", "notes": ["The search for this path had a higher r²SCAN barrier in a larger supercell, so the barrier here, and any rate from it, probably depends on the cell's size.", "Another saddle on the path lay within 0.15 eV of this one, and could become the highest under strain.", "This charge needn't be the stable one at a given Fermi level.", "The series changes the barrier by more than the margin at which the search met another form and another path's top. No such rival was strained, so at the larger strains this needn't be the barrier to travel.", "Without strain, one such path runs only along one line, or any equivalent one, and the search found none as low that spreads further."], "host_crystal": {"space_group": "P4_2/mnm", "a_b_c_Å": {"r²SCAN": [4.412, 4.412, 2.87], "HSE06": [4.408, 4.408, 2.861], "PBEsol": [4.428, 4.428, 2.884]}, "volume_per_atom_Å3": {"r²SCAN": 9.31, "HSE06": 9.27, "PBEsol": 9.42}, "bulk_modulus_GPa": {"r²SCAN": 241, "HSE06": 244, "PBEsol": 220}, "elastic_constants_in_r²SCAN_GPa": {"C11": 324, "C12": 181, "C13": 177, "C33": 581, "C44": 157, "C66": 259}, "band_gap_eV": {"r²SCAN": 2.5, "HSE06": 3.85, "PBEsol": 1.58}, "gap_under_pressure_meV_per_GPa": {"r²SCAN": 51.4, "HSE06": 52.8, "PBEsol": 51.4}}, "lowest_form": {"charge": 0, "net_spin_μB": 0, "structure_in_r²SCAN": {"point_group_within_0.1_Å": "m", "in_words": "One S has 1 O at 1.55 Å and 2 Ge at 2.13 Å, and lies 0.55 Å from a site of O, which in the perfect crystal has 3 neighbours at a mean 1.89 Å. One O lies between the sites, with 1 S at 1.55 Å and 1 Ge at 1.77 Å. The host's other largest moves are Ge by 0.44 Å, O by 0.40 Å and O by 0.40 Å.", "nearest_atoms_Å": ["O 0.23 0.74 0.00", "S -0.23 -0.74 0.00", "Ge -1.38 1.48 0.00", "Ge 1.13 -1.31 1.53", "Ge 1.13 -1.31 -1.53", "O -0.58 2.24 1.56", "O -0.58 2.24 -1.56"]}, "Bader_charges_and_volumes_in_r²SCAN": "S +0.40 e and 12.0 Å³; O -1.29 e and 9.4 Å³; the perfect host's Ge +2.61 e and 5.9 Å³; the perfect host's O -1.31 e and 11.0 Å³", "elastic_dipole_eV": {"r²SCAN": [30.2, 42.1, 27.4, 0.0, 0.0, -16.9], "HSE06": [30.1, 42.3, 27.5, 0.0, 0.0, -17.0], "PBEsol": [27.8, 37.7, 24.9, 0.0, 0.0, -15.2]}, "relaxation_volume_Å3": {"r²SCAN": 23.1, "HSE06": 22.9, "PBEsol": 23.0}}, "saddle": {"charge": 0, "net_spin_μB": 0, "structure_in_r²SCAN": {"point_group_within_0.1_Å": "1", "in_words": "One S lies between the sites, with 1 O at 1.70 Å, 1 Ge at 2.06 Å and 1 Ge at 2.43 Å. One O has 1 S at 1.70 Å, 1 Ge at 1.85 Å and 1 Ge at 2.05 Å, and lies 0.72 Å from a site of O, which in the perfect crystal has 3 neighbours at a mean 1.89 Å. The host's other largest moves are Ge by 0.38 Å and O by 0.34 Å.", "nearest_atoms_Å": ["O 0.39 -0.57 0.50", "S -0.39 0.57 -0.50", "Ge 1.11 0.78 1.55", "Ge 1.36 0.79 -1.55", "Ge -1.30 -1.62 0.04", "O -2.31 -0.80 -1.48"]}, "Bader_charges_and_volumes_in_r²SCAN": "S +0.09 e and 12.6 Å³; O -1.20 e and 9.3 Å³", "elastic_dipole_eV": {"r²SCAN": [31.4, 31.4, 34.3, -1.9, 4.1, 1.7], "HSE06": [31.7, 31.4, 34.6, -2.0, 4.5, 2.1], "PBEsol": [28.7, 28.3, 31.6, -1.5, 3.9, 1.4]}, "relaxation_volume_Å3": {"r²SCAN": 21.2, "HSE06": 21.0, "PBEsol": 21.0}}, "hop": {"largest_moves_between_its_ends": "O by (-0.4, -0.7, -0.7) Å", "barrier_eV": {"r²SCAN": 0.8, "HSE06": 0.79, "PBEsol": 0.68}, "migration_dipole_eV": {"r²SCAN": [-4.8, -4.7, 6.9, -1.9, 4.1, 1.7], "HSE06": [-4.5, -4.8, 7.1, -2.0, 4.5, 2.1], "PBEsol": [-4.1, -4.4, 6.6, -1.5, 3.9, 1.4]}, "migration_volume_Å3": {"r²SCAN": -1.9, "HSE06": -1.9, "PBEsol": -1.9}, "slopes_of_the_barrier": {"meV_per_%_of_biaxial_strain": {"(0 0 1)": {"r²SCAN": 137, "HSE06": 136, "PBEsol": 127}}, "meV_per_%_of_strain_under_uniaxial_stress": {"[1 0 0]": {"r²SCAN": 37, "HSE06": 35, "PBEsol": 29}, "[0 1 0]": {"r²SCAN": 36, "HSE06": 40, "PBEsol": 34}}}, "classical_rates_with_an_assumed_prefactor_of_1e13_per_s": {"at_400_°C": {"log10_of_hops_per_s": {"r²SCAN": 7.0, "HSE06": 7.1, "PBEsol": 7.9}, "factor_at_1_GPa_of_pressure": {"r²SCAN": 1.2, "HSE06": 1.2, "PBEsol": 1.2}, "range_of_the_methods_in_decades": 0.9}}}, "agreement_of_the_methods": "Each of the defect's volumes and slopes has 3 methods. Of the 6 that aren't close to zero, they agree on every sign, and their range is a median 4% of the largest size.", "series_in_r²SCAN": {"hydrostatic_pressure": {"volume_change_%": [-1.5, 0.0, 1.5], "pressure_GPa": [3.79, 0.0, -3.44], "lowest_form": {"change_in_formation_energy_meV": [528, 0, -515], "mean_distance_from_S_to_its_1_nearest_O_Å": [1.556, 1.555, 1.554]}, "saddle": {"change_in_formation_energy_meV": [482, 0, -474], "mean_distance_from_S_to_its_1_nearest_O_Å": [1.703, 1.703, 1.701]}, "barrier_eV": [0.756, 0.802, 0.843]}, "biaxial_strain_on_(0 0 1)": {"strain_%": [-2.0, -1.0, 0.0, 1.0, 2.0], "stress_GPa": [-8.91, -4.21, 0.0, 3.72, 6.98], "volume_change_per_unit_strain": 1.39, "lowest_form": {"change_in_formation_energy_meV": [1147, 565, 0, -547, -1078], "mean_distance_from_S_to_its_1_nearest_O_Å": [1.56, 1.557, 1.555, 1.554, 1.555]}, "saddle": {"change_in_formation_energy_meV": [854, 423, 0, -415, -822], "mean_distance_from_S_to_its_1_nearest_O_Å": [1.705, 1.704, 1.703, 1.703, 1.706]}, "barrier_eV": [0.51, 0.661, 0.802, 0.934, 1.058]}, "uniaxial_stress_along_[1 0 0]_unless_another_is_named": {"strain_%": [-1.0, 0.0, 1.0], "stress_GPa": [-2.09, 0.0, 2.06], "volume_change_per_unit_strain": 0.37, "lowest_form": {"direction": ["[1 0 0]", null, "[0 1 0]"], "change_in_formation_energy_meV": [63, 0, -230], "mean_distance_from_S_to_its_1_nearest_O_Å": [1.556, 1.555, 1.555]}, "saddle": {"direction": ["[1 0 0]", null, "[0 1 0]"], "change_in_formation_energy_meV": [113, 0, -109], "mean_distance_from_S_to_its_1_nearest_O_Å": [1.694, 1.703, 1.695]}, "barrier_eV": [0.852, 0.802, 0.923]}}, "run_times": ["r²SCAN relaxation and search for lower states of the perfect supercell, in the DFT code (144 atoms): 155 s on 8 vCPUs (Intel Xeon).", "r²SCAN relaxation and search for lower states, in the DFT code (145 atoms): 195 s on 8 vCPUs (AMD EPYC 9755).", "r²SCAN relaxations and searches for lower states under strain of the perfect supercell, in the DFT code, 4 runs (144 atoms): 183 to 333 s each on 8 vCPUs (AMD EPYC).", "r²SCAN relaxations and searches for lower states under strain, in the DFT code (145 atoms): 1,267 s on 8 vCPUs (Intel Xeon 6975P-C).", "r²SCAN saddle search and search for lower states, in the DFT code (145 atoms): 1,059 s on 8 vCPUs (AMD EPYC 9755).", "r²SCAN saddle searches and searches for lower states under strain, in the DFT code (145 atoms): 1,923 s on 8 vCPUs (AMD EPYC 9755).", "HSE06 relaxation and search for lower states of the perfect supercell, in the DFT code (144 atoms): 21 s on one H200.", "HSE06 relaxation and search for lower states, in the DFT code (145 atoms): 25 s on one H100.", "HSE06 saddle search and search for lower states, in the DFT code (145 atoms): 38 s on one H100.", "PBEsol relaxation and search for lower states of the perfect supercell, in the DFT code (144 atoms): 51 s on 8 vCPUs (AMD EPYC).", "PBEsol relaxation and search for lower states, in the DFT code (145 atoms): 97 s on 8 vCPUs (AMD EPYC 9755).", "PBEsol saddle search and search for lower states, in the DFT code (145 atoms): 164 s on 8 vCPUs (AMD EPYC 9755)."]}